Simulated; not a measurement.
{"material": "amorphous C₆₁Si₂₆N₁₃ at 2.732 g/cm³", "nominal_atomic_percent": {"C": 61.0, "N": 13.0, "Si": 26.0}, "how_its_cells_were_made": "Learned potentials (NEPs) cooled 6 melts of about 100 atoms (starting temperature 4300 to 4500 K) at 9.7 to 38 K/ps, at the stated density. Of several coolings of each, the amorphous one of lowest energy was annealed by the learned potential PET-MAD. The amorphous ones were 5 from NEP89. VASP, in r²SCAN+rVV10 without spin, then relaxed each glass's atoms at 0 K. Springs hindered gas molecules from forming while it was hot. The density is an input. So fast a quench leaves far more dangling bonds than a real film has, and the composition may really crystallise or unmix.", "remarks": ["Some of these results are doubtful; see the notes after them."], "cell": "Number 3 of 5. One cell's values scatter about the glass's.", "atoms_in_the_cell": {"C": 62, "N": 14, "Si": 26}, "structure": {"method": "A learned potential's quench, last relaxed in r²SCAN+rVV10 by our DFT code.", "cubic_cell_side_angstrom": 10.052, "positions_angstrom": {"C": [[6.44, 3.96, 5.79], [0.91, 3.87, 1.24], [0.05, 2.62, 1.14], [8.35, 1.08, 1.21], [1.84, 1.2, 5.8], [0.55, 7.59, 4.77], [9.16, 7.56, 1.92], [8.33, 4.91, 9.81], [5.53, 4.48, 7.97], [9.55, 6.78, 5.39], [2.58, 2.96, 7.55], [7.23, 5.54, 0.38], [4.87, 8.31, 9.47], [4.46, 8.24, 4.47], [1.12, 3.52, 5.57], [1.93, 2.63, 8.8], [3.17, 4.44, 7.69], [6.85, 2.68, 5.01], [7.36, 8.3, 7.97], [8.68, 4.59, 4.82], [9.23, 0.68, 0.22], [1.72, 0.17, 6.98], [6.18, 7.66, 7.5], [4.47, 4.41, 7.01], [8.85, 9.9, 9.2], [4.95, 4.2, 5.75], [6.84, 9.45, 0.2], [9.76, 5.38, 5.35], [8.43, 8.14, 7.06], [1.05, 9.94, 3.16], [5.71, 7.94, 1.89], [9.78, 9.77, 8.18], [5.92, 8.38, 0.47], [0.2, 6.89, 1.42], [7.29, 6.27, 5.89], [8.4, 7.13, 6.06], [0.22, 1.61, 0.13], [6.96, 2.65, 3.48], [8.3, 2.84, 3.05], [8.9, 2.29, 1.85], [2.32, 9.6, 2.73], [6.7, 4.07, 7.37], [0.78, 0.57, 8.05], [3.01, 9.95, 7.85], [7.4, 5.01, 5.27], [9.13, 3.51, 4.03], [3.56, 4.86, 9.18], [3.67, 8.82, 5.39], [7.62, 9.22, 9.09], [9.61, 8.79, 7.22], [7.07, 0.55, 1.09], [5.06, 4.85, 9.29], [5.88, 2.16, 2.65], [5.77, 5.31, 0.35], [6.09, 6.83, 6.33], [1.03, 1.6, 9.01], [0.5, 3.11, 4.23], [3.57, 0.39, 3.11], [5.93, 1.24, 1.57], [1.89, 2.62, 6.26], [0.81, 4.85, 5.98], [4.97, 7.93, 8.18]], "N": [[9.17, 2.89, 7.31], [2.11, 7.34, 7.2], [3.15, 5.91, 4.92], [3.57, 2.47, 1.0], [2.17, 8.14, 0.14], [5.18, 5.58, 3.45], [9.09, 0.86, 5.09], [4.5, 1.33, 5.95], [5.1, 1.58, 8.81], [3.2, 6.28, 1.41], [3.09, 3.48, 3.37], [6.45, 9.97, 4.31], [1.13, 5.73, 9.05], [7.09, 1.01, 6.95]], "Si": [[3.93, 1.44, 7.57], [8.12, 9.82, 4.24], [9.8, 8.59, 3.31], [8.13, 3.62, 8.4], [2.62, 6.42, 9.82], [3.52, 8.33, 7.13], [4.47, 1.19, 0.33], [2.52, 3.57, 0.2], [1.49, 4.19, 3.01], [0.6, 1.22, 4.4], [3.26, 9.34, 9.67], [3.94, 2.21, 2.64], [5.18, 9.26, 3.18], [4.01, 4.55, 4.25], [4.83, 6.57, 4.93], [2.11, 7.68, 1.89], [6.78, 1.66, 8.5], [3.34, 0.51, 4.97], [1.08, 8.46, 6.34], [7.4, 7.18, 1.34], [1.84, 6.46, 3.91], [1.74, 5.65, 7.38], [4.88, 6.19, 1.85], [6.09, 1.14, 5.57], [0.04, 5.36, 0.28], [8.33, 2.03, 6.16]]}}, "density": {"method": "It's an input.", "g_per_cm3": 2.73}, "pressure": {"method": "The static pressure at that density, in r²SCAN+rVV10 by our DFT code.", "known_error": "It was within 1.5 GPa of VASP's in 19 films. It depends on the quench, and isn't a prediction of a deposited film's stress.", "gpa": 3.9}, "thermal_conductivity": {"method": "Calculated by the harmonic theory of Allen and Feldman, in r²SCAN+rVV10 without spin, by our plane-wave PAW DFT code. That relaxed the cell's atoms again at its volume, to 0.003 eV/Å, and found its force constants by perturbation theory, at 500 eV and the k-point (¼, ¼, ¼). They were interpolated to 4×4×4 wavevectors. The long-ranged forces of the Born charges are left out in this cell, where the filled and empty levels at that k-point, which may be a defect's, lie within 0.5 eV, and the levels there are smeared by 0.05 eV. A mode's diffusivity sums its couplings to the others by the heat flux, and we gave that sum's delta function a Gaussian's standard deviation of 2.1 meV, which is four spacings of the lower half of the modes. The modes have Bose–Einstein statistics, and the structure is frozen at every temperature. Anharmonicity, the long free paths of sound waves, any electrons' heat and a film's interfaces are left out.", "known_error": "It failed its check, and can read far too low. For 17 films of silicon nitride, silicon and carbon at room temperature, it gave a median 0.7 of the measured value, and 0.4 to 1.0 for eight in ten. It told them apart no better than one constant does. Hydrogenated silicon came out at a third of the measured value, and a bulk diamond-like carbon at under a tenth. Three carbon films read 0.8 to 1.5 at room temperature, and 0.4 to 0.9 at 100 K.", "cautions": ["Some of these results are doubtful; see the notes after them."], "at_300_k_w_per_m_k": 1.35, "along_x_y_and_z_at_300_k_w_per_m_k": [1.42, 1.21, 1.41], "by_temperature_w_per_m_k": {"100 K": 0.448, "150 K": 0.756, "200 K": 1.01, "250 K": 1.2, "300 K": 1.35, "400 K": 1.55, "500 K": 1.68, "600 K": 1.76}, "notes_on_the_results": {"cautions": ["In this cell, halving or doubling the Gaussian changes the value at 100 K by 13%."]}}, "notes_on_the_results": {"remarks": ["1 of the 6 melts ended with crystallites or stacked layers, and is left out."]}, "run_times": ["r²SCAN+rVV10 relaxation, perturbation theory and Allen–Feldman sums in our DFT code (102 atoms): 405 s on 16 vCPUs (AMD EPYC)."]}